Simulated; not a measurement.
{"formula": "CoPd2Au", "space_group": "P4/mmm", "property": "electric field gradients and quadrupole couplings", "method": {"name": "r²SCAN", "program": "our DFT code", "known_error": "In our tests on 74 crystals, none a known magnet or with a U, 83 quadrupole couplings lay typically 10% from the measured ones, but small ones can be far off, and in four salts with nearly degenerate d orbitals Fe's Mössbauer splittings were mostly 1.6 to 3 times too large."}, "notes": ["The gradients are for atoms at rest. Vzz is the tensor's principal value of largest size. A coupling is the size of eQVzz/h, for the isotope's tabulated quadrupole moment Q (Stone, IAEA, INDC(NDS)-0833, 2021). The gradients are calculated with harder PAW data than usual, which can change the gradients at elements other than Au by about a tenth.", "Spin–orbit coupling is left out, which can move the gradients at and beside Au. In our tests it moved some heavy elements' by next to nothing, and Bi's in Bi₂Se₃ by over half.", "The gradient at Pd is what is left of large parts that cancel. In our repeats of gradients over 0.3 × 10²¹ V/m² that passed our other checks, our DFT code's and VASP's sizes differed by over a quarter at 3 of 36 sites of Pd and 12 of 55 of Pt.", "The gradients are those of the magnetic state, whose order, uneven filling of the orbitals or slight distortion can give a site a gradient or an asymmetry that the structure's symmetry forbids. Where it makes a site's atoms differ, the largest is given. An NQR line leaves out the hyperfine field of that order, which would split it.", "The remaining notes are on the crystal's structure and ground state.", "r²SCAN puts the magnetic metals Cr, Fe and Co too low in energy beside many of their compounds, so one that has been made can seem unstable, most of all where that element is among its competing phases.", "r²SCAN can give a metal moments that are too large, or that the real one lacks, and can choose the wrong order."], "caution": "Some of these results are doubtful; see the notes after them.", "structure": {"cell": {"a": 2.758, "c": 7.742}, "sites": [["Co", "1a", 0, 0, 0], ["Pd", "2h", 0.5, 0.5, 0.2245], ["Au", "1b", 0, 0, 0.5]], "relaxed_in": "r²SCAN", "starting_structure": "a calculated one from the Alexandria database"}, "values": {"sites": {"Co": {"Vzz_1e21_V_per_m2": -5.48, "asymmetry": 0.0, "isotope": "59Co", "quadrupole_coupling_size_MHz": 55.7, "highest_NQR_line_MHz": 11.9}, "Pd": {"Vzz_1e21_V_per_m2": 1.82, "asymmetry": 0.0, "isotope": "105Pd", "quadrupole_coupling_size_MHz": 29.0, "highest_NQR_line_MHz": 8.7}}}, "ground_state": {"method": "r²SCAN", "program": "our DFT code", "energy_above_hull_meV_per_atom": 33, "magnetic_order": "ferromagnetic", "kind_of_order_is_decided_in_this_method": false}, "notes_on_the_results": {"notes": ["By Löwdin's projections, Au's d orbitals hold 9.73 electrons, and dxy + dx²−y² − (dxz + dyz)/2 − dz² is −0.01, with z along the axis of Vzz. These counts move charge from anions to cations, so they compare only between sites with like neighbours, and to about 0.03 electron. A positive imbalance makes Vzz more positive, but uneven p orbitals, which aren't counted, often outweigh it.", "At Co and Pd, a coarser mesh of k-points may change the gradient by up to a quarter, or by 0.04 × 10²¹ V/m² where it is small.", "The remaining notes are on the crystal's structure and ground state.", "The magnetic order is undecided, since the lowest states are too close to rank with confidence."]}, "run_times": {"this_property": ["Our DFT code, r²SCAN single point with electric field gradients, 2 runs (4 atoms, spin-polarised, 800 eV cutoff): 82 s (6,776 k-points) and 1.7 min (16,820 k-points) on 16 vCPUs (AMD EPYC).", "Our DFT code, r²SCAN single point (4 atoms, 3,468 k-points, spin-polarised): 67 s on 4 vCPUs (AMD EPYC).", "Together these used 54 vCPU-minutes."]}}